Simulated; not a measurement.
{"formula": "PdGa2Br4Cl4", "space_group": "C2/m", "property": "effective masses", "method": {"name": "r²SCAN+rVV10 without spin–orbit coupling or phonons, as the bare bands' conductivity masses, averaged over each edge's carriers at 300 K", "program": "The DFT code and BoltzTraP2 26.3.1"}, "notes": ["A carrier's mass is the harmonic mean over directions.", "The distance to the next band is the least at one k-point, among the states within 0.1 eV of the edge.", "Values are capped at 50 mₑ. A heavier mass is only rough, and the interpolation's noise can make it far too light.", "Coordinates of k are in the reciprocal axes of the conventional cell."], "caution": "Some of these results are doubtful; see the notes after them.", "values": {"electron_mass_mₑ": 4.5, "electron_masses_by_direction_mₑ": {"along b": 1.6, "at 18° from [101]": 32, "at 14° from [10−1]": "over 50"}, "electron_density_of_states_mass_mₑ": 10, "effective_density_of_conduction_states_at_300_K_per_cm3": 8.1e+20, "conduction_bottom_at": "zone-boundary point k = (0.5, 0.5, 0)", "distance_to_the_next_conduction_band_eV": 2.32, "hole_mass_mₑ": 12, "hole_masses_by_direction_mₑ": {"at 11° from [10−1]": 6.1, "at 21° from [101]": 19, "along b": 31}, "hole_density_of_states_mass_mₑ": 16, "effective_density_of_valence_states_at_300_K_per_cm3": 1.6e+21, "valence_top_at": "zone-boundary point k = (0.5, 0.5, −0.5)", "distance_to_the_next_valence_band_eV": 0.0}, "structure": {"cell": {"a": 12.263, "b": 7.412, "c": 6.871, "beta": 92.68}, "sites": [["Pd", "2a", 0, 0, 0], ["Ga", "4i", 0.211, 0, 0.3405], ["Br", "8j", 0.1178, 0.2326, 0.1537], ["Cl", "4i", 0.1601, 0, 0.6356], ["Cl", "4i", 0.3833, 0, 0.3162]], "relaxed_in": "r²SCAN+rVV10", "starting_structure": "a calculated one from the Open Quantum Materials Database"}, "ground_state": {"method": "r²SCAN+rVV10", "program": "dft", "energy_above_hull_meV_per_atom": 1, "magnetic_order": "none"}, "notes_on_the_results": {"notes": ["Electrons, whose edge lies at the zone-boundary point k = (0.5, 0.5, 0): 1.58 mₑ along b, 31.9 at 18° from [101] and 130 at 14° from [10−1], with a harmonic mean of 4.47. Their density-of-states mass, with all bands and valleys, is 10.2 mₑ. At the edge's own wavevector, the next band lies 2.84 eV higher. Among the states within 0.1 eV of the edge, that vertical distance falls to about 2.32 eV.", "The gap of these bands, 1.67 eV, is well under HSE06's with spin–orbit coupling, 2.83, so their edges may be other states than the real ones, or have other shapes.", "The remaining notes are on the crystal's structure and ground state.", "In our tests on crystals of molecules, so narrow a gap in r²SCAN+rVV10 was typically 25 to 40% narrower than HSE06's."], "on_the_method": {"known_error": "We have no test on crystals of molecules or on bands as narrow as its electrons' and holes', whose masses depend strongly on the functional, and whose real carriers often hop as small polarons."}}, "run_times": {"this_property": ["r²SCAN+rVV10 single point with band energies, 5 runs (11 atoms, 30 k-points): from 8 s (bands at 53 k-points) to 24 s (bands at 320 k-points) on 16 vCPUs (Intel Xeon), summing to 77 s.", "BoltzTraP2, band interpolation and Boltzmann transport (11 atoms, 4 bands, 573 irreducible k-points): 5 s on 4 vCPUs (Intel Xeon).", "Together these used 21 vCPU-minutes."]}}